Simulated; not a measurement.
{"formula": "Y3Al5O12", "space_group": "Ia-3d", "property": "point defect", "of": {"defect": "Ta on Y's site"}, "method": {"name": "HSE06 supercell at one k-point, with the atoms relaxed from where r²SCAN left them after a search in PBEsol, and corrected for its size, with r²SCAN's changes of energy in a larger supercell of 160 atoms", "program": "VASP 6.6.1, with our DFT code for the band gap and the permittivities, and pydefect 0.10.1 for the correction", "known_error": "Twelve levels of V to Ni in five semiconductors, none an oxide or halide, lay 0.2 eV too near the valence band on average and up to 0.75; those tests had no larger supercell, no relaxation in the hybrid and no 4d or 5d guest. This method failed a later check on impurities of many sorts, though it would have passed without the cases in Ge. It missed 11 of 52 measured levels, and we allowed at most a fifth. With each missed one put at a band edge, it was off by 17% of the gap on average, and a guess of mid-gap by 24%. That leaves out 54 more, which it hadn't settled or hadn't been run for. Of the 33 in hosts other than Ge it missed 2, and was off by 9%, against that guess's 24%."}, "notes": ["Where Ta has a partly filled d or f shell, its levels are less sure, since its starting structures and spins come from semilocal functionals, and a hybrid too can misplace such a shell.", "Each charge's spin was chosen at a k-point that splits degenerate levels, and in PBEsol unless another came close there, so a higher one may be the true one. Only the nearest neighbours are listed, so longer bonds may be left out.", "Spin–orbit coupling is left out, though it is strong in the 5d shell of Ta, so any level or spin that involves that shell is less sure.", "The remaining notes are on the crystal's structure and ground state.", "The gap in r²SCAN is typically 20 to 30% too narrow, by our tests."], "caution": "Some of these results are doubtful; see the notes after them.", "values": {"host_band_gap_eV": 6.31, "stable_charges": [2, 1, 0, -1], "transition_levels": [{"charges": "+2/+1", "above_valence_band_eV": 3.47, "below_conduction_band_eV": 2.83}, {"charges": "+1/0", "above_valence_band_eV": 4.96, "below_conduction_band_eV": 1.34}, {"charges": "0/-1", "above_valence_band_eV": 6.13, "below_conduction_band_eV": 0.18}], "capture_of_a_carrier": {"charge_before": 1, "captures": "hole", "zero_phonon_line_eV": 3.47, "relaxation_energy_eV": 0.97, "mean_phonon_energy_meV": 79, "huang_rhys_factor": 12.3, "classical_barrier_to_nonradiative_capture_eV": 1.6, "emission_peak_if_radiative_eV": 2.5, "emission_width_at_300_K_eV": 0.68}}, "structure": {"cell": {"a": 12.01}, "sites": [["Y", "24c", 0.125, 0, 0.25], ["Al", "16a", 0, 0, 0], ["Al", "24d", 0.375, 0, 0.25], ["O", "96h", 0.0307, 0.0504, 0.6489]], "relaxed_in": "r²SCAN", "starting_structure": "a measured one from the Crystallography Open Database"}, "ground_state": {"method": "r²SCAN", "program": "our DFT code", "energy_above_hull_meV_per_atom": 0, "magnetic_order": "none"}, "notes_on_the_results": {"notes": ["Charges from +2 to −2 were calculated, in a supercell of 80 atoms whose images lie 10.4 Å apart. There, at one mean-value k-point, away from Γ, VASP relaxed 21 defect structures with PBEsol, and then, with r²SCAN, the best at each charge that the defect held. A relaxation stops, often at its first step in the second functional, once it is predicted to gain under 4 meV more in the first or 8 meV in the second, and that gain is counted. One that runs out of steps may have up to 50 meV left. The size correction (after Kumagai and Oba) uses a static permittivity of 11.1.", "VASP then relaxed the perfect cell and five of the defect's structures in HSE06, on the same lattice. The perfect cell's atoms moved by up to 0.01 Å, which gained 0.02 eV, and the defect's structures were given the same moves beforehand. The valence-band top is the perfect cell's highest level, moved by r²SCAN's step from its k-point to the true top. The gap of 6.31 eV is HSE06's by our DFT code on r²SCAN's structure, plus the 0.05 eV by which relaxing widened it at the cell's k-point.", "With r²SCAN, VASP also relaxed the states that are stable or nearly so in a larger supercell, of 160 atoms whose images lie 12.0 Å apart, and corrected them likewise. That changed their energies by −0.05 eV at +2, −0.04 eV at +1, −0.02 eV at 0 and −0.05 eV at −1. HSE06 wasn't run in that cell, and its energies at those charges are given the same changes.", "As the Fermi level rises through the gap, the defect's charge goes from +2 to +1, then 0, then −1. (+2/+1) lies 3.47 eV above the valence-band top and 2.83 eV below the conduction-band bottom. (+1/0) lies 4.96 eV above the valence-band top and 1.34 eV below the conduction-band bottom. (0/−1) lies 6.13 eV above the valence-band top and 0.18 eV below the conduction-band bottom.", "Counting from the valence-band top, the study from r²SCAN's energies, in HSE06's gap of 6.26 eV on r²SCAN's structure, has (+2/+1) at 3.56 eV; (+1/0) at 4.99 eV; (0/−1) at 6.08 eV.", "At a charge of +2, it has 8 O at 2.09 to 2.26 Å, where Y had 8 O at 2.30 to 2.44 Å. At a charge of +1, with one unpaired electron and 95% of the atoms' spin on one Ta, it has 8 O at 2.16 to 2.32 Å, where Y had 8 O at 2.30 to 2.44 Å. At a charge of 0, with two unpaired electrons and 93% of the atoms' spin on one Ta, it has 8 O at 2.26 to 2.38 Å, where Y had 8 O at 2.30 to 2.44 Å. At a charge of −1, with one unpaired electron and 85% of the atoms' spin on one Ta, it has 8 O at 2.22 to 2.60 Å, where Y had 8 O at 2.30 to 2.44 Å.", "The defect's own relaxation in HSE06 gained 0.01 eV at +2, 0.00 eV at +1, 0.01 eV at 0, 0.01 eV at −1 and 0.01 eV at −2.", "At a charge of +1 the defect can capture a hole from the valence-band top, which frees 3.47 eV. The atoms then move, by 1.4 amu^½ Å in mass-weighted distance, and give 0.97 eV to phonons, so the emission peaks at 2.50 eV. Of that relaxation, 0.44 eV is the correction for the cell's size, mostly for the ions' polarisation beyond it. The motion and its forces are only those within the cell. By the forces that set off that motion, the phonons' mean energy is 79 meV, and so the Huang–Rhys factor is 12. That makes the band 0.65 eV wide at half its height in the cold, and 0.68 eV at 300 K. The two states' parabolas cross 1.6 eV up, which is the classical barrier to capture without light. Any error in HSE06's gap passes into these energies. Stiff modes rule the phonons' mean energy, so the Huang–Rhys factor is a lower bound. This isn't the light of a transition within Ta's own d or f shells, which wasn't calculated. In our one test, HSE06 put the emission of C in GaN 0.6 eV too low.", "In the study in r²SCAN, the last electron at a charge of −1 is bound hardly more deeply, if at all, than one that traps itself in the perfect crystal, which gains perhaps 0.25 eV with its self-interaction avoided. So it may belong or pass to the host, and that charge may not be stable. HSE06 often makes so wide a gap too narrow, by a few tenths of an eV or, in the widest, by over 2 eV, so levels may lie further from one edge or both than is given, and one just inside the true gap may be missed.", "The functionals r²SCAN, HSE06 and DD-RSH-CAM agree that this defect can turn positive (a donor level) or negative (an acceptor level), and that it is stable at a charge of +2, +1, 0 and −1. A level counts here however deep it is, and needn't dope the crystal. Of the levels that can be compared, (+1/0) differs most: r²SCAN, HSE06 and DD-RSH-CAM put it 80%, 79% and 73% of the way up their gaps, and differ by 7% of the gap. These results aren't independent: each hybrid starts from r²SCAN's structures and spins and tries no other charge, and r²SCAN takes HSE06's band edges.", "Across a series of dopants on Y's site in this crystal, r²SCAN, HSE06 and DD-RSH-CAM agree on the trend of the levels that all three give as values. Among 6 dopants, 28 pairs of those levels have the same charges and lie at least 5% of the gap apart in some functional, and all three put 28 of these pairs in the same order. That leaves out any level that one of them doesn't settle, on which they may agree less. On whether a dopant can turn positive, negative, both or neither anywhere in the gap, they agree for 5 of the 6 whose stable charges all three give."]}, "run_times": {"this_property": ["Our DFT code, r²SCAN single point (80 atoms, 3×3×3 k-mesh): 9 s on 16 vCPUs (AMD EPYC).", "Our DFT code, HSE06 single point with band energies (80 atoms, 2×2×2 k-mesh, bands at 1 k-point): 2.5 min on 32 vCPUs (AMD EPYC).", "Our DFT code, r²SCAN single point with band energies (80 atoms, 3×3×3 k-mesh, bands at 4 k-points): 14 s on 16 vCPUs (AMD EPYC).", "Our DFT code, r²SCAN DFPT Γ-point phonons, permittivity and Born charges with their ground state (80 atoms, 3×3×3 k-mesh, further k-points of its own for the field's response): 4.8 min on 16 vCPUs (AMD EPYC).", "pydefect, finite-size charge corrections, 27 runs: 1 to 3 s each on 4 vCPUs (AMD EPYC), summing to 64 s.", "Its runs, timed or not, include those on the perfect crystal, and the semilocal search for the defect's structures."]}}